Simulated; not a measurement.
{"formula": "BaRh2B2", "space_group": "I4/mmm", "property": "Raman spectrum", "method": {"name": "harmonic modes at Γ, from force constants by perturbation theory in r²SCAN", "program": "The DFT code, with our own scripts for the modes and their symmetries", "known_error": "In our tests on 8 metals, half of 23 measured Raman lines were met within 2.1%, but three were 13 to 15% off."}, "notes": ["Only a few kinds of bond are examined in naming a mode's motion, so it may also stretch others.", "The lines' areas aren't calculated.", "The k-points can move a metal's low modes far: in our tests a denser mesh raised one by half in one metal, and made a large imaginary one real in another."], "caution": "Some of these results are doubtful; see the notes after them.", "structure": {"cell": {"a": 3.909, "c": 11.441}, "sites": [["Ba", "2a", 0, 0, 0], ["Rh", "4d", 0, 0.5, 0.25], ["B", "4e", 0, 0, 0.3172]], "relaxed_in": "r²SCAN", "starting_structure": "a measured one from the Crystallography Open Database"}, "values": {"lines_allowed_by_symmetry": 4, "strongest_line_cm-1": null, "strongest_line_percent_of_area": null, "strongest_line_efficiency_1e-9_per_cm_per_sr": null, "total_efficiency_1e-9_per_cm_per_sr": null, "lines": [{"frequency_cm-1": 164, "symmetry": "B1g", "kinetic_energy_and_motion": "Rh 100%"}, {"frequency_cm-1": 265, "symmetry": "Eg", "kinetic_energy_and_motion": "Rh 96%"}, {"frequency_cm-1": 526, "symmetry": "A1g", "kinetic_energy_and_motion": "B 100%"}, {"frequency_cm-1": 534, "symmetry": "Eg", "kinetic_energy_and_motion": "B 96%; stretches Rh–B"}], "optical_modes_by_where_symmetry_allows_them": {"Raman": "A1g + B1g + 2Eg", "infrared": "2A2u + 2Eu"}}, "ground_state": {"method": "r²SCAN", "program": "dft", "energy_above_hull_meV_per_atom": 0, "magnetic_order": "none"}, "notes_on_the_results": {"notes": ["In r²SCAN the crystal has no gap, so any laser would be in resonance.", "A separate calculation of its harmonic spectrum, by frozen waves, found no imaginary mode at its own wavevectors.", "The remaining notes are on the crystal's structure and ground state.", "Learned potentials relaxed some other structures of this formula and put them higher, and DFT didn't calculate them, so one may still be lower."]}, "run_times": {"this_property": ["r²SCAN DFPT Γ-point phonons with their ground state (5 atoms, 972 k-points): 1.8 min on 16 vCPUs (AMD EPYC)."]}}